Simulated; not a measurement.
{"formula": "BaPdIn4", "space_group": "Pmma", "property": "electric field gradients and quadrupole couplings", "method": {"name": "r²SCAN", "program": "our DFT code", "known_error": "In our tests on 74 crystals, 83 quadrupole couplings of various elements lay typically 10% from the measured ones, and within 25% four times in five, though small ones can be far off."}, "notes": ["The gradients are for atoms at rest. Vzz is the tensor's principal value of largest size. A coupling is the size of eQVzz/h, for the isotope's tabulated quadrupole moment Q (Stone, IAEA, INDC(NDS)-0833, 2021). A site's number counts its element's sites in the structure's order.", "Spin–orbit coupling is left out, which can move the gradients at and beside In. In our tests it moved some heavy elements' by next to nothing, and Bi's in Bi₂Se₃ by over half.", "The gradient at Pd is what is left of large parts that cancel. In our repeats of gradients over 0.3 × 10²¹ V/m² that passed our other checks, our DFT code's and VASP's sizes differed by over a quarter at 3 of 36 sites of Pd and 12 of 55 of Pt."], "caution": "Some of these results are doubtful; see the notes after them.", "structure": {"cell": {"a": 8.628, "b": 4.449, "c": 8.313}, "sites": [["Ba", "2e", 0.25, 0, 0.4014], ["Pd", "2e", 0.25, 0, 0.8189], ["In", "2a", 0, 0, 0], ["In", "2f", 0.25, 0.5, 0.0627], ["In", "4j", 0.0659, 0.5, 0.7154]], "relaxed_in": "r²SCAN", "starting_structure": "a calculated one from the Alexandria database"}, "values": {"sites": {"Ba": {"Vzz_1e21_V_per_m2": -4.76, "asymmetry": 0.54, "isotope": "137Ba", "quadrupole_coupling_size_MHz": 27.2, "highest_NQR_line_MHz": 14.2}, "Pd": {"Vzz_1e21_V_per_m2": 1.56, "asymmetry": 0.49, "isotope": "105Pd", "quadrupole_coupling_size_MHz": 25.0, "highest_NQR_line_MHz": 7.17}, "In1": {"Vzz_1e21_V_per_m2": -17.7, "asymmetry": 0.33, "Vzz_axis": "towards a neighbouring Pd", "isotope": "115In", "quadrupole_coupling_size_MHz": 331, "highest_NQR_line_MHz": 54.7}, "In2": {"Vzz_1e21_V_per_m2": -1.75, "asymmetry": 0.21, "Vzz_axis": "along c", "isotope": "115In", "quadrupole_coupling_size_MHz": 32.7, "highest_NQR_line_MHz": 5.42}, "In3": {"Vzz_1e21_V_per_m2": 8.44, "asymmetry": 0.38, "Vzz_axis": "at 84° to its shortest bond (to Pd)", "isotope": "115In", "quadrupole_coupling_size_MHz": 158, "highest_NQR_line_MHz": 26.0}}}, "ground_state": {"method": "r²SCAN", "program": "our DFT code", "energy_above_hull_meV_per_atom": 45, "magnetic_order": "none"}, "notes_on_the_results": {"notes": ["At In2, a coarser mesh of k-points changes the gradient by 6%.", "By Löwdin's projections, In1's p orbital along the axis of Vzz holds 0.78 electrons, and the two across it 0.60 each on average; In2's p orbital along the axis of Vzz holds 0.69 electrons, and the two across it 0.66 each on average; In3's p orbital along the axis of Vzz holds 0.59 electrons, and the two across it 0.69 each on average. These counts move charge from anions to cations, so they compare only between sites with like neighbours, and to about 0.03 electron. In our tests an imbalance of under 0.2 electron followed the gradient poorly.", "At Ba and Pd, a coarser mesh of k-points may change the gradient by up to a quarter, or by 0.04 × 10²¹ V/m² where it is small.", "The remaining notes are on the crystal's structure and ground state.", "Another structure of this formula, one built by analogy with a form of SrPdIn₄, in space group Cmcm, lies 17 meV per atom below the crystal."]}, "run_times": {"this_property": ["Our DFT code, r²SCAN single point with electric field gradients, 2 runs (12 atoms): 18 s (300 k-points) and 29 s (560 k-points) on 16 vCPUs (Intel Xeon).", "Our DFT code, r²SCAN single point (12 atoms, 270 k-points): 28 s on 16 vCPUs (Intel Xeon).", "Together these used 20 vCPU-minutes."]}}